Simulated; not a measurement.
{"formula": "SrMgSbBr", "space_group": "R-3m", "property": "band gap", "method": {"name": "HSE06, without phonons or spin–orbit coupling, but for the values that name the coupling", "program": "dft", "known_error": "In our tests on 150 semiconductors to which it gave 1 to 4 eV, HSE06 missed the measured gap by 0.3 eV on average, and was up to about 1 eV too narrow in ionic ones."}, "notes": ["The change that spin–orbit coupling makes to the gap is from HSE06 made self-consistent with it.", "In our tests on 16 gaps under 4 eV, HSE06 with the coupling was 0.2 eV narrower than measured on average, and it can be 1 eV narrower in an ionic crystal.", "Coordinates of k are in the reciprocal axes of the conventional cell."], "values": {"band_gap_eV": 2.06, "gap_type": "indirect", "valence_top_at": "Γ", "conduction_bottom_at": "zone-boundary point k = (0, 0.5, 1)", "least_direct_gap_eV": 2.51, "least_direct_gap_at": "Γ", "band_gap_with_spin_orbit_eV": 1.84, "least_direct_gap_with_spin_orbit_eV": 2.3}, "structure": {"cell": {"a": 4.716, "c": 39.53}, "sites": [["Sr", "6c", 0, 0, 0.0995], ["Mg", "6c", 0, 0, 0.3081], ["Sb", "6c", 0, 0, 0.3813], ["Br", "6c", 0, 0, 0.1987]], "relaxed_in": "r²SCAN+rVV10", "starting_structure": "a calculated one from the Alexandria database"}, "ground_state": {"method": "r²SCAN+rVV10", "program": "dft", "energy_above_hull_meV_per_atom": 23, "band_gap_eV": 1.83, "band_gap_with_spin_orbit_eV": 1.64, "magnetic_order": "none"}, "run_times": {"this_property": ["HSE06 single point with band energies (8 atoms, 49 k-points, bands at 4 k-points): 23 s on 16 vCPUs (Intel Xeon).", "HSE06 single point (8 atoms, 16 k-points): 11 s on 16 vCPUs (Intel Xeon).", "HSE06+SOC single point (8 atoms, 16 k-points): 33 s on 16 vCPUs (Intel Xeon).", "Together these used 18 vCPU-minutes."]}}